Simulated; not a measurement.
{"material": "P4₂/n Ag₄SiO₄(111) on I23 Bi₁₂GeO₂₀(110)", "family": "junctions of semiconductors and insulators", "design": {"substrate": "Bi12GeO20", "film": "Ag4SiO4", "fit": 1}, "method": "One abrupt interface between two stoichiometric slabs in vacuum, at 0 K, with the film strained to the substrate. Indices are on the axes of each space group's standard setting. Each crystal was relaxed beforehand in r²SCAN+rVV10 in VASP. The learned potential PET-MAD ranked its faces and endings, and with D3 chose the arrangement, and but for magnetic metals and some other magnets set the film's thinning and inner displacements and each slab's far face, which DFT holds as they are. r²SCAN+rVV10 in our DFT code (PAW, 480 eV, dipole correction) relaxed up to 6 Å on each side of the interface, and the same atoms of each slab alone, for up to three pairs of endings. The values are those of the pair with the highest work of separation less the cost of its two cuts, which is the potential's less what the bare slabs gain in DFT. Band edges are those of the unstrained bulk crystals in HSE06, plus any spin–orbit shift, lined up by the atoms' potentials in each slab's middle, and followed to the interface along any field there. The spin–orbit shifts of Bi₁₂GeO₂₀ are HSE06's own, on that build. They're how far the whole zone's edges move, against the mean potential, when the coupling is turned on. The spin–orbit shifts of Ag₄SiO₄ are from r²SCAN in VASP.", "check_against_measurements": {"summary": "The valence offsets were compared with published measurements on 103 pairs, whatever face was measured, and the conduction offsets on 40, many of them derived from measured gaps. They were 0.91 and 0.93 eV off (root mean square). Half of the valence offsets were within 0.38 eV, but 19 missed by over 1 eV, and the worst by 3.9 eV. Sorted afterwards, those with a face that is said to be made neutral by a partly filled plane, or with a warning of a field, did no better than predicting no change, and those with a gap of over 6 eV were about 1.2 eV off. The work and the dipole are unchecked. About a fifth of the library was added after this comparison: most of its magnets, ordered alloys and semimetals, every crystal of over 24 atoms, and those with Pr, Nd or a noble gas.", "properties": {"valence offset": {"bar": "missed, with a mean error in a change of 0.92 eV, against a bar of 0.35 and 1.76 for predicting no change", "least_change_taken_as_resolved": "0.95 eV"}, "conduction offset": {"bar": "missed, with a mean error in a change of 0.70 eV, against a bar of 0.35 and 1.42 for predicting no change", "least_change_taken_as_resolved": "0.95 eV"}}}, "warnings": ["Only those faces of Bi₁₂GeO₂₀ that have small cells were tried, so it may have one of lower energy.", "Nothing tests how far the two crystals would react in time, or whether this interface could be grown. Other faces, endings or oxygen contents can give very different values."], "caution": "Some of these results are doubtful; see the notes after them.", "substrate": {"formula": "Bi12GeO20", "space_group": "I23", "lattice_lengths_A": [10.113, 10.113, 10.113], "face": "(110)", "cells_in_the_ending": 1, "outer_planes_before_relaxing": "Bi, O₄ at 0.9 Å, Bi₂ at 1.3 Å, O₂ at 1.8 Å (the cut goes through a plane of Bi₂, and leaves it partly filled, with Bi)", "on_the_relaxed_bare_face": "each element's outermost atom lies at a depth of 0.0 Å for Bi, 0.3 Å for O and 3.3 Å for Ge", "hse06_gap_eV": 3.22, "r2scan_rvv10_gap_without_spin_orbit_coupling_eV": 2.82, "spin_orbit_coupling_included": true, "bare_ionisation_energy_eV": 6.24, "bare_electron_affinity_eV": 3.02}, "film": {"formula": "Ag4SiO4", "space_group": "P4_2/n", "lattice_lengths_A": [7.396, 7.396, 4.676], "face": "(111)", "cells_in_the_ending": 1, "outer_planes_before_relaxing": "O, AgO at 0.6 Å, AgSiO at 1.0 Å, AgO at 1.4 Å", "on_the_relaxed_bare_face": "each element's outermost atom lies at a depth of 0.0 Å for O, 0.5 Å for Ag and 0.9 Å for Si", "note": "The lattice lengths are the unstrained crystal's, and the bare levels the strained film's.", "hse06_gap_eV": 1.8, "r2scan_rvv10_gap_without_spin_orbit_coupling_eV": 0.93, "spin_orbit_coupling_included": true, "bare_ionisation_energy_eV": 6.53, "bare_electron_affinity_eV": 4.73}, "fit": "1 cell of Ag₄SiO₄(111) on 1 of Bi₁₂GeO₂₀(110), with [10-1] along [1-1-1], in 72.3 Å² and 225 atoms; the film is strained by +1.9% and −3.3% in the plane and +1.3% along its normal", "values": {"valence_offset_eV": 0.8, "conduction_offset_eV": -0.62, "work_of_separation_J_per_m2": 0.87, "shortest_distance_across_A": 2.19, "interface_dipole_eV": 1.09, "alignment": "straddling (type I), with the lower conduction edge in Ag₄SiO₄ and the higher valence edge in Ag₄SiO₄"}, "standard_errors": {}, "definitions": {"valence_offset_eV": "The film's valence edge less the substrate's.", "conduction_offset_eV": "The film's conduction edge less the substrate's.", "work_of_separation_J_per_m2": "The energy to part the interface into two relaxed slabs, with the film still strained.", "shortest_distance_across_A": "The shortest distance between an atom of the substrate and one of the film.", "interface_dipole_eV": "How far joining raises the film's levels against the substrate's, from where a common vacuum level puts them."}, "search": ["the learned potential PET-MAD, with D3's dispersion, relaxed 32 placings, and has a work of separation of 0.87 J/m² for this one", "Bi₁₂GeO₂₀ ends, before relaxing and in one cell of its face, in Bi, O₄ at 0.9 Å, Bi₂ at 1.3 Å, O₂ at 1.8 Å (the cut goes through a plane of Bi₂, and leaves it partly filled, with Bi)", "Ag₄SiO₄ ends, before relaxing and in one cell of its face, in O, AgO at 0.6 Å, AgSiO at 1.0 Å, AgO at 1.4 Å"], "other_endings": [], "bonding": "shortest distance across 2.19 Å (Ag–O, the film's atom first); contacts within 1.17 times their covalent radii and 0.7 Å of both atoms' shortest: Ag–O 4.1 per nm² at 2.19–2.38 Å", "structure": {"cell_A": [[8.758, 0.0, 0.0], [-2.919, 8.257, 0.0], [0.0, 0.0, 60.48]], "symbols": "Bi O O O O Bi Bi O O O Bi Bi Bi O Ge O O O O O Bi Bi Bi O O O Bi Bi O O O O Bi Bi O O O O Bi Bi O O O Bi Bi Bi O Ge O O O O O Bi Bi Bi O O O Bi Bi O O O O Bi Bi O O O O Bi Bi O O O Bi Bi Bi O Ge O O O O O Bi Bi Bi O O O Bi Bi O O O O Bi O Ag O O Ag Si O Ag Ag Ag Ag O Si Ag O O Ag O O Ag O O Ag Si O Ag Ag Ag Ag O Si Ag O O Ag O O Ag O O Ag Si O Ag Ag Ag Ag O Si Ag O O Ag O O Ag O O Ag Si O Ag Ag Ag Ag O Si Ag O O Ag O O Ag O O Ag Si O Ag Ag Ag Ag O Si Ag O O Ag O O Ag O O Ag Si O Ag Ag Ag Ag O Si Ag O O Ag O O Ag O O Ag Si O Ag Ag Ag Ag O Si Ag O O Ag O", "substrate_atoms": 99, "positions_from_the_learned_potential_A": [[3.99, 3.89, 7.01], [4.58, 6.09, 7.31], [2.21, 4.74, 7.61], [-1.0, 3.81, 7.7], [2.11, 8.01, 7.85], [6.62, 5.68, 8.15], [2.96, 0.21, 8.2], [3.49, 2.21, 8.36], [5.25, 4.15, 8.79], [0.71, 0.89, 8.97], [2.96, 6.45, 8.83], [0.62, 3.51, 8.95], [6.08, 2.1, 9.31], [0.5, 5.67, 9.48], [0.04, 0.05, 10.33], [7.04, 0.07, 10.37], [6.38, 6.57, 10.23], [3.36, 0.03, 10.31], [7.62, 3.2, 10.4], [5.09, 2.38, 11.18], [0.08, 6.32, 11.4], [2.97, 1.86, 11.49], [4.88, 4.93, 11.72], [0.63, 0.74, 11.84], [2.17, 6.31, 12.01], [0.75, 4.04, 12.23], [-0.93, 2.83, 12.53], [3.04, 8.07, 12.74], [6.61, 4.65, 12.89], [3.51, 0.58, 13.06], [3.69, 3.74, 13.11], [4.7, 6.64, 13.15], [-2.16, 7.54, 13.89], [1.99, 4.6, 13.97], [1.78, 2.51, 14.7], [8.13, 0.59, 14.74], [2.29, 7.63, 14.79], [-0.74, 3.65, 14.97], [3.67, 1.43, 15.11], [5.9, 4.19, 15.33], [6.43, 6.19, 15.65], [2.29, 0.03, 15.82], [3.51, 4.96, 16.06], [0.12, 2.15, 16.14], [3.67, 7.55, 16.36], [0.12, 6.29, 16.47], [6.43, 1.49, 16.65], [2.92, 4.13, 17.5], [1.15, 4.13, 17.5], [3.51, 2.46, 17.5], [6.35, 4.13, 17.5], [1.78, 7.36, 17.5], [-0.74, 6.56, 18.36], [5.9, 2.21, 18.54], [5.89, 5.98, 18.65], [1.99, 0.83, 18.86], [3.51, 4.96, 18.95], [-0.74, 2.17, 19.18], [3.69, 8.13, 19.36], [1.99, 6.96, 19.68], [0.12, 3.94, 19.9], [3.69, 0.52, 20.04], [6.43, 4.71, 20.21], [-2.15, 7.86, 20.26], [1.78, 2.51, 20.3], [3.67, 3.41, 21.04], [7.83, 0.47, 21.12], [4.7, 6.64, 21.85], [2.29, 4.72, 21.89], [-0.63, 3.5, 21.95], [2.18, 7.78, 22.12], [6.59, 5.55, 22.26], [2.98, 0.06, 22.48], [3.53, 2.05, 22.76], [5.27, 4.15, 23.05], [0.6, 0.81, 23.13], [3.04, 6.3, 23.3], [0.79, 3.42, 23.49], [5.98, 2.09, 23.56], [0.47, 5.54, 23.89], [0.02, 0.02, 24.61], [4.09, 8.24, 24.62], [-2.28, 6.63, 24.58], [0.44, 8.24, 24.65], [-1.05, 2.96, 24.6], [5.09, 2.48, 25.43], [-0.24, 6.29, 25.75], [2.87, 1.73, 25.9], [4.9, 4.64, 25.85], [0.68, 0.84, 26.03], [2.16, 6.24, 26.48], [0.81, 3.91, 26.61], [-0.92, 2.76, 26.77], [2.76, 8.14, 27.14], [6.79, 4.62, 26.65], [3.66, 0.45, 27.35], [3.74, 3.81, 27.41], [2.84, 7.1, 28.97], [2.04, 4.88, 28.2], [6.24, 4.18, 53.47], [6.39, 2.23, 53.01], [-1.46, 6.61, 52.93], [0.15, 4.49, 52.98], [5.56, 7.68, 52.64], [-1.38, 4.98, 52.64], [6.57, 0.25, 52.44], [0.39, 2.4, 52.33], [1.68, 5.39, 51.83], [-0.09, 7.65, 51.75], [4.42, 2.78, 51.14], [-1.68, 4.77, 51.01], [3.09, 8.12, 50.94], [5.07, 5.49, 50.68], [4.44, 0.37, 50.83], [3.18, 6.5, 50.74], [7.05, 2.81, 50.12], [0.73, 2.12, 50.18], [6.89, 0.65, 49.8], [0.69, 0.11, 49.63], [1.45, 4.6, 49.41], [3.16, 2.55, 49.29], [-0.34, 5.68, 49.14], [1.6, 3.0, 49.12], [6.46, 6.46, 48.79], [3.74, 0.17, 48.76], [4.72, 3.45, 48.22], [2.77, 5.76, 48.24], [6.57, 0.8, 47.69], [1.05, 2.73, 47.6], [5.91, 6.16, 47.29], [-0.93, 3.45, 47.23], [4.35, 6.63, 47.14], [6.04, 4.56, 46.96], [0.87, 0.84, 46.67], [3.33, 0.29, 46.67], [-1.98, 7.02, 46.2], [0.47, 6.46, 46.19], [4.06, 2.74, 45.9], [5.76, 0.69, 45.72], [2.28, 3.85, 45.64], [4.2, 1.15, 45.58], [0.3, 4.57, 45.27], [3.54, 6.51, 45.17], [7.36, 1.59, 44.7], [5.34, 3.88, 44.63], [-2.51, 7.22, 44.16], [3.65, 0.89, 44.06], [-0.26, 4.32, 43.76], [1.66, 1.62, 43.7], [6.94, 4.79, 43.61], [-0.13, 2.73, 43.43], [0.55, 7.26, 43.14], [3.01, 6.71, 43.13], [0.61, 5.18, 42.67], [3.07, 4.63, 42.66], [6.66, 0.91, 42.37], [5.43, 7.11, 42.19], [4.87, 2.02, 42.11], [3.87, 7.57, 42.05], [2.89, 2.74, 41.74], [6.14, 4.67, 41.64], [-1.72, 8.01, 41.17], [7.93, 2.05, 41.1], [0.09, 5.39, 40.63], [3.32, 7.32, 40.53], [2.34, 2.49, 40.22], [1.34, 8.04, 40.17], [0.78, 2.96, 40.08], [2.47, 0.89, 39.9], [3.14, 5.43, 39.61], [5.6, 4.87, 39.6], [3.21, 3.35, 39.14], [5.66, 2.8, 39.13], [-2.43, 7.33, 38.84], [-0.73, 5.27, 38.66], [7.47, 0.18, 38.57], [6.47, 5.74, 38.52], [5.49, 0.91, 38.21], [-0.03, 2.84, 38.11], [0.87, 6.18, 37.64], [1.77, 0.22, 37.57], [2.68, 3.56, 37.1], [5.91, 5.48, 37.0], [4.93, 0.66, 36.69], [3.93, 6.21, 36.63], [3.37, 1.12, 36.55], [2.14, 7.32, 36.37], [5.73, 3.6, 36.08], [-0.56, 3.04, 36.07], [5.8, 1.51, 35.61], [8.25, 0.96, 35.6], [0.17, 5.5, 35.31], [1.86, 3.44, 35.13], [-1.62, 6.6, 35.04], [0.3, 3.9, 34.99], [5.16, 7.33, 34.68], [2.57, 1.0, 34.58], [3.46, 4.31, 34.08], [1.46, 6.63, 34.03], [5.33, 1.63, 33.52], [-0.25, 3.59, 33.49], [4.6, 7.06, 33.16], [6.55, 4.37, 33.13], [3.06, 7.53, 32.99], [4.76, 5.46, 32.88], [-0.37, 1.67, 32.65], [2.14, 1.15, 32.52], [5.51, 7.89, 32.07], [-0.86, 7.27, 32.05], [2.93, 3.59, 31.66], [4.56, 1.48, 31.48], [1.07, 4.65, 31.63], [2.99, 1.98, 31.41], [-0.92, 5.3, 31.19], [1.83, 7.33, 31.02], [6.16, 2.38, 30.49], [4.38, 4.68, 30.47], [4.62, 7.67, 30.1], [2.35, 1.66, 29.94], [-1.38, 5.16, 29.59], [0.43, 2.41, 29.82], [5.88, 5.71, 29.39], [7.48, 3.51, 29.27], [-0.39, 7.92, 29.28], [-0.26, 5.9, 28.67]], "relaxed_positions_A": [[3.99, 3.89, 7.01], [4.58, 6.09, 7.31], [2.21, 4.74, 7.61], [-1.0, 3.81, 7.7], [2.11, 8.01, 7.85], [6.62, 5.68, 8.15], [2.96, 0.21, 8.2], [3.49, 2.21, 8.36], [5.25, 4.15, 8.79], [0.71, 0.89, 8.97], [2.96, 6.45, 8.83], [0.62, 3.51, 8.95], [6.08, 2.1, 9.31], [0.5, 5.67, 9.48], [0.04, 0.05, 10.33], [7.04, 0.07, 10.37], [6.38, 6.57, 10.23], [3.36, 0.03, 10.31], [7.62, 3.2, 10.4], [5.09, 2.38, 11.18], [0.08, 6.32, 11.4], [2.97, 1.86, 11.49], [4.88, 4.93, 11.72], [0.63, 0.74, 11.84], [2.17, 6.31, 12.01], [0.75, 4.04, 12.23], [-0.93, 2.83, 12.53], [3.04, 8.07, 12.74], [6.61, 4.65, 12.89], [3.51, 0.58, 13.06], [3.69, 3.74, 13.11], [4.7, 6.64, 13.15], [-2.16, 7.54, 13.89], [1.99, 4.6, 13.97], [1.78, 2.51, 14.7], [8.13, 0.59, 14.74], [2.29, 7.63, 14.79], [-0.74, 3.65, 14.97], [3.67, 1.43, 15.11], [5.9, 4.19, 15.33], [6.43, 6.19, 15.65], [2.29, 0.03, 15.82], [3.51, 4.96, 16.06], [0.12, 2.15, 16.14], [3.67, 7.55, 16.36], [0.12, 6.29, 16.47], [6.43, 1.49, 16.65], [2.92, 4.13, 17.5], [1.15, 4.13, 17.5], [3.51, 2.46, 17.5], [6.35, 4.13, 17.5], [1.78, 7.36, 17.5], [-0.74, 6.56, 18.36], [5.9, 2.21, 18.54], [5.89, 5.98, 18.65], [1.99, 0.83, 18.86], [3.51, 4.96, 18.95], [-0.74, 2.17, 19.18], [3.69, 8.13, 19.36], [1.99, 6.96, 19.68], [0.12, 3.94, 19.9], [3.69, 0.52, 20.04], [6.43, 4.71, 20.21], [-2.15, 7.86, 20.26], [1.78, 2.51, 20.3], [3.67, 3.41, 21.04], [7.83, 0.47, 21.12], [4.7, 6.64, 21.85], [2.29, 4.72, 21.89], [-0.63, 3.5, 21.95], [2.18, 7.78, 22.12], [6.59, 5.55, 22.26], [2.98, 0.06, 22.48], [3.53, 2.05, 22.77], [5.27, 4.15, 23.05], [0.6, 0.81, 23.13], [3.04, 6.3, 23.29], [0.79, 3.42, 23.49], [5.99, 2.1, 23.56], [0.47, 5.53, 23.89], [0.02, 0.03, 24.61], [4.09, 8.25, 24.62], [-2.29, 6.63, 24.58], [0.44, 8.24, 24.64], [-1.04, 2.96, 24.61], [5.1, 2.49, 25.43], [-0.25, 6.28, 25.74], [2.87, 1.72, 25.88], [4.9, 4.65, 25.85], [0.68, 0.84, 26.03], [2.16, 6.23, 26.47], [0.81, 3.9, 26.62], [-0.93, 2.76, 26.77], [2.75, 8.13, 27.13], [6.8, 4.62, 26.65], [3.66, 0.47, 27.34], [3.74, 3.82, 27.4], [2.85, 7.1, 28.96], [2.04, 4.87, 28.18], [6.24, 4.18, 53.46], [6.39, 2.23, 53.0], [-1.46, 6.61, 52.92], [0.15, 4.49, 52.97], [5.56, 7.68, 52.63], [-1.38, 4.98, 52.63], [6.57, 0.25, 52.43], [0.39, 2.4, 52.31], [1.68, 5.39, 51.82], [-0.09, 7.65, 51.74], [4.42, 2.78, 51.13], [-1.68, 4.77, 51.0], [3.09, 8.12, 50.93], [5.07, 5.49, 50.67], [4.44, 0.37, 50.82], [3.17, 6.5, 50.73], [7.05, 2.81, 50.11], [0.73, 2.12, 50.17], [6.89, 0.65, 49.79], [0.69, 0.11, 49.62], [1.45, 4.6, 49.4], [3.16, 2.55, 49.28], [-0.34, 5.68, 49.13], [1.6, 3.0, 49.1], [6.46, 6.46, 48.77], [3.74, 0.17, 48.75], [4.72, 3.45, 48.21], [2.77, 5.76, 48.23], [6.57, 0.8, 47.68], [1.05, 2.73, 47.58], [5.91, 6.16, 47.28], [-0.93, 3.45, 47.22], [4.35, 6.63, 47.13], [6.04, 4.56, 46.95], [0.87, 0.84, 46.66], [3.33, 0.29, 46.66], [-1.98, 7.02, 46.19], [0.47, 6.46, 46.18], [4.06, 2.74, 45.89], [5.76, 0.69, 45.71], [2.28, 3.85, 45.63], [4.2, 1.15, 45.57], [0.3, 4.57, 45.26], [3.54, 6.51, 45.16], [7.36, 1.59, 44.69], [5.34, 3.88, 44.62], [-2.51, 7.22, 44.15], [3.65, 0.89, 44.05], [-0.26, 4.32, 43.74], [1.66, 1.62, 43.69], [6.94, 4.79, 43.6], [-0.13, 2.73, 43.42], [0.55, 7.26, 43.13], [3.0, 6.71, 43.12], [0.61, 5.18, 42.66], [3.07, 4.63, 42.65], [6.66, 0.91, 42.36], [5.43, 7.11, 42.18], [4.87, 2.02, 42.09], [3.87, 7.57, 42.04], [2.89, 2.74, 41.73], [6.14, 4.67, 41.63], [-1.72, 8.01, 41.16], [7.93, 2.05, 41.09], [0.08, 5.39, 40.62], [3.32, 7.32, 40.52], [2.34, 2.49, 40.21], [1.34, 8.04, 40.15], [0.78, 2.96, 40.07], [2.47, 0.89, 39.89], [3.14, 5.43, 39.6], [5.6, 4.87, 39.59], [3.21, 3.35, 39.13], [5.66, 2.8, 39.12], [-2.43, 7.33, 38.83], [-0.73, 5.27, 38.65], [7.47, 0.18, 38.56], [6.47, 5.74, 38.51], [5.49, 0.91, 38.2], [-0.03, 2.84, 38.1], [0.87, 6.18, 37.63], [1.77, 0.22, 37.56], [2.68, 3.56, 37.09], [5.91, 5.48, 36.99], [4.93, 0.66, 36.68], [3.93, 6.21, 36.62], [3.37, 1.12, 36.54], [2.14, 7.32, 36.36], [5.73, 3.6, 36.07], [-0.57, 3.04, 36.06], [5.8, 1.51, 35.6], [8.25, 0.96, 35.59], [0.17, 5.5, 35.3], [1.86, 3.44, 35.12], [-1.62, 6.6, 35.03], [0.3, 3.9, 34.98], [5.16, 7.33, 34.67], [2.57, 1.0, 34.57], [3.47, 4.3, 34.08], [1.46, 6.64, 34.02], [5.35, 1.63, 33.51], [-0.26, 3.59, 33.48], [4.6, 7.06, 33.15], [6.54, 4.36, 33.11], [3.05, 7.54, 32.98], [4.76, 5.46, 32.86], [-0.37, 1.68, 32.63], [2.14, 1.16, 32.52], [5.51, 7.89, 32.07], [-0.85, 7.26, 32.07], [2.93, 3.6, 31.66], [4.56, 1.47, 31.47], [1.08, 4.66, 31.64], [2.99, 1.99, 31.4], [-0.91, 5.29, 31.18], [1.86, 7.34, 31.01], [6.16, 2.37, 30.47], [4.39, 4.7, 30.49], [4.65, 7.68, 30.07], [2.34, 1.66, 29.94], [-1.37, 5.16, 29.59], [0.42, 2.4, 29.82], [5.88, 5.7, 29.39], [7.48, 3.5, 29.27], [-0.38, 7.92, 29.27], [-0.25, 5.89, 28.66]], "largest_force_eV_per_A": 0.029}, "notes_on_the_results": {"warnings": ["Bi₁₂GeO₂₀'s bare levels, and so the dipole, are those of its partly filled plane, and may be far from a real surface's. So may the line-up, where the crystals hardly bond.", "The joined cell has rearranged, moving an atom of O in Bi₁₂GeO₂₀ by 2.4 Å, and another search could end elsewhere.", "The calculated cell of Ag₄SiO₄ differs in shape from its measured one by over 5%, so the fit and the strains may not be the real crystal's.", "The comparison with measurements had no search of the whole zone, and took every spin–orbit shift from r²SCAN, so it doesn't test how the edges of Bi₁₂GeO₂₀ are found here."]}, "run_times": ["structure search with the learned potential PET-MAD and D3 (225 atoms): 732 s on 16 vCPUs (AMD EPYC).", "r²SCAN+rVV10 potentials and edges of a bulk crystal in our DFT code, 2 runs (18 to 33 atoms): 8 to 10 s each on 16 vCPUs (AMD EPYC).", "HSE06 band edges of a bulk crystal in our DFT code (33 atoms): 19 s on 60 vCPUs (AMD EPYC).", "HSE06 band edges of a bulk crystal in our DFT code (18 atoms): 10 s on 16 vCPUs (AMD EPYC).", "r²SCAN+rVV10 relaxation of a slab in our DFT code, 3 runs (99 to 225 atoms): 60 to 462 s each on 16 vCPUs (Intel Xeon).", "r²SCAN+rVV10 single point of a slab in our DFT code (225 atoms): 435 s on 60 vCPUs (Intel Xeon).", "r²SCAN+rVV10 single point of a slab in our DFT code, 2 runs (99 to 126 atoms): 125 to 365 s each on 16 vCPUs (Intel Xeon).", "HSE06 band edges of Bi₁₂GeO₂₀, at listed points and over the zone, in our DFT code (33 atoms): 41 s on 16 vCPUs (AMD EPYC).", "HSE06 band edges of Bi₁₂GeO₂₀ over the zone, without and with spin–orbit coupling, each started from r²SCAN, in our DFT code (33 atoms): 782 s on 16 vCPUs (Intel Xeon).", "HSE06 band edges of Ag₄SiO₄, at listed points and over the zone, in our DFT code (18 atoms): 16 s on 16 vCPUs (AMD EPYC)."]}